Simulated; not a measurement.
{"formula": "Ag2Ga2Te3Se", "space_group": "C2", "property": "point defect", "of": {"defect": "Si on Ga's site"}, "method": {"name": "HSE06 supercell at one k-point, with the atoms held where r²SCAN+rVV10 left them after a search in PBEsol, and corrected for its size", "program": "VASP 6.6.1, with our DFT code for the band gap and the permittivities, and pydefect 0.10.1 for the correction", "known_error": "Twenty donors' levels were 0.13 eV from measured ones on average, but the eight deeper than 0.1 eV were 0.3 off and the worst 1.2."}, "notes": ["Charges from +1 to −1 were calculated, in a supercell of 48 atoms whose images lie 11.6 Å apart. There, at one mean-value k-point, away from Γ, VASP relaxed twelve defect structures with PBEsol, and then, with r²SCAN+rVV10, the best at each charge that the defect held. A relaxation stops, often at its first step in the second functional, once it is predicted to gain under 4 meV more in the first or 8 meV in the second, and that gain is counted. One that runs out of steps may have up to 50 meV left. The size correction (after Kumagai and Oba) uses a static permittivity of 11.6 to 12.0 by axis.", "Only the nearest neighbours are listed, so longer bonds may be left out.", "A shallow level's depth isn't the hybrid's own, since the model takes its mass and permittivity from the study in r²SCAN.", "The remaining notes are on the crystal's structure and ground state.", "r²SCAN+rVV10 puts Cu's and Ag's filled d levels too high, so such a compound's gap is typically 0.6 to 1.1 eV too narrow, and can close.", "With spin–orbit coupling a gap in r²SCAN+rVV10 is usually too narrow, so it needn't be nearer the real one than the gap without."], "values": {"host_band_gap_eV": 1.26, "stable_charges": [1, 0], "transition_levels": [{"charges": "+1/0", "above_valence_band_eV": 1.25, "below_conduction_band_eV": 0.01, "kind": "shallow donor"}]}, "structure": {"cell": {"a": 13.197, "b": 6.291, "c": 6.198, "beta": 117.02}, "sites": [["Ag", "4c", 0.1179, 0, 0.857], ["Ga", "4c", 0.1218, 0.4778, 0.3822], ["Te", "2a", 0, 0.7118, 0], ["Te", "4c", 0.2499, 0.7345, 0.7341], ["Se", "2b", 0, 0.2663, 0.5]], "relaxed_in": "r²SCAN+rVV10", "starting_structure": "a calculated one from the Open Quantum Materials Database"}, "ground_state": {"method": "r²SCAN+rVV10", "program": "our DFT code", "energy_above_hull_meV_per_atom": 9, "magnetic_order": "none"}, "notes_on_the_results": {"notes": ["VASP then ran HSE06 on three of the defect's structures and on the perfect cell, with the atoms held. Those are the states that were stable in r²SCAN or might become so, and the hybrid hasn't tested any other charge. The valence-band top is the perfect cell's highest level, moved by r²SCAN's step from its k-point to the true top, and the gap of 1.3 eV is HSE06's by our DFT code. These values leave out spin–orbit coupling, which narrows the ground state's gap by 0.14 eV.", "As the Fermi level rises through the gap, the defect's charge goes from +1 to 0. (+1/0) is shallow: no deeper state of its electron was found, and a hydrogen-like model with a calculated band mass of 0.11 free-electron masses binds it by roughly 0.011 eV. No negative state was found to be stable in the gap (though the crossing (+1/−1) lies only 0.02 eV inside the conduction band).", "Counting from the valence-band top, the study from r²SCAN+rVV10's energies, in the same gap, has (+1/−1) at 1.16 eV.", "At a charge of +1, it has 1 Se at 2.32 Å and 3 Te at 2.55 Å, where Ga had 1 Se at 2.44 Å and 3 Te at 2.62 Å."]}, "run_times": {"this_property": ["Our DFT code, r²SCAN single point, 2 runs (8 atoms): 12 s (48 k-points) and 27 s (180 k-points) on 4 vCPUs (AMD EPYC).", "Our DFT code, r²SCAN single point with band energies (8 atoms, 120 k-points, bands at 157 k-points): 16 s on 16 vCPUs (AMD EPYC).", "Our DFT code, r²SCAN single point with band energies, 2 runs (8 atoms): 22 s (120 k-points, bands at 5 k-points) and 23 s (75 k-points, bands at 4 k-points) on 4 vCPUs (AMD EPYC).", "Our DFT code, HSE06 single point with band energies (8 atoms, 75 k-points, bands at 1 k-point): 2.2 min on 16 vCPUs (AMD EPYC).", "Our DFT code, HSE06 single point (8 atoms, 75 k-points): 2.1 min on 16 vCPUs (AMD EPYC).", "Our DFT code, r²SCAN DFPT Γ-point phonons, permittivity and Born charges with their ground state (8 atoms, 180 k-points, further k-points of its own for the field's response): 4.6 min on 16 vCPUs (AMD EPYC).", "pydefect, finite-size charge corrections, 15 runs: 2 to 4 s each on 4 vCPUs, summing to 37 s.", "Its runs, timed or not, include those on the perfect crystal, and the semilocal search for the defect's structures."]}}